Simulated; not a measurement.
{"formula": "UCo2Ge2", "space_group": "C2/m", "property": "orbital make-up of the electronic states", "method": {"name": "r²SCAN, with Löwdin's projections of the states", "program": "our DFT code", "known_error": "In our tests on 61 crystals, our DFT code and VASP agreed within 0.05 eV on a centre and 1 point on a share nine times in ten, but another choice of orbitals often changes a share by 10 to 60% of itself, and typically moves a centre by 0.1 eV, or by 0.3 for an early metal's d and 0.7 for a metal's p."}, "notes": ["Our DFT code projects the states on free atoms' orbitals, made orthogonal by Löwdin's method, and our own script averages over energy, so counts and shares are approximate.", "A shell's centre is the mean energy of the middle 80% of its filled states, over all its element's atoms, and its marks are the means around their 10% and 90% points. Its count includes its share of the bonds, so a formally empty shell has one too.", "Energies are from the Fermi level, and states are counted down to −12 eV, or −17 for U 6d, Ge 4s and Ge 4p. A shell may have gaps between its marks, so its centre is a mean and needn't be a level. Weight in a distant band can pull a mark far out, and the centre too.", "In reality the 5f states of U are much changed by spin–orbit coupling and by correlation, which are left out, so their figures are only a rough guide.", "Densities of states are of both spins, and are converged to about 5%, except beside narrow peaks and in dips. Those at the Fermi level are averaged over about 0.1 eV, so beside a steep edge they take in its tail.", "The rest of the states lies in shells that aren't named, such as most elements' outer s, or in no orbital, as between the atoms. Most metals' empty p shells aren't projected on, so their neighbours' counts and shares take in part of that weight.", "The d shell of U is wide enough to take in part of the neighbours' states, so its weight in the filled states and at the Fermi level can be too high.", "The remaining notes are on the crystal's structure and ground state.", "r²SCAN puts the magnetic metals Cr, Fe and Co too low in energy beside many of their compounds, so one that has been made can seem unstable, most of all where that element is among its competing phases.", "A partly filled 5f shell has several states in r²SCAN, and a calculation can end in one that is up to 0.1 eV per atom above the lowest, with another gap and another ranking of the magnetic orders. In our tests, r²SCAN's volumes for metals with moments on uranium ran from 4% too small to 7% too large. An order of the 5f electrons can distort a crystal far more here than it really does: in our tests it strained a cubic one by 3.5%.", "DFT can miss strong correlation in the 5f bands of uranium, so the real states at the Fermi level may be quite different.", "r²SCAN can give a metal moments that are too large, or that the real one lacks, and can choose the wrong order."], "caution": "The crystal's structure or ground state is in some doubt; see the notes after the results.", "values": {"filled_shells": {"U 6d": {"electrons_per_atom": 2.9, "centre_eV": -3.27, "lower_mark_eV": -9.0, "upper_mark_eV": -0.6}, "U 5f": {"electrons_per_atom": 2.9, "centre_eV": -0.87, "lower_mark_eV": -2.5, "upper_mark_eV": -0.2}, "Co 3d": {"electrons_per_atom": 7.9, "centre_eV": -1.98, "lower_mark_eV": -3.8, "upper_mark_eV": -0.8}, "Ge 4s": {"electrons_per_atom": 1.3, "centre_eV": -9.24, "lower_mark_eV": -11.0, "upper_mark_eV": -5.0}, "Ge 4p": {"electrons_per_atom": 2.8, "centre_eV": -3.55, "lower_mark_eV": -6.3, "upper_mark_eV": -1.1}}, "states_at_the_fermi_level_per_eV_per_atom": 0.71, "mean_states_per_eV_per_atom_in_ranges_from_the_fermi_level": {"−1.5 to 0 eV": 1.29, "−0.3 to 0 eV": 0.75, "0 to 0.3 eV": 0.73, "0 to 1.5 eV": 1.15}, "shares_at_the_fermi_level_percent": {"Co 3d": 38, "U 5f": 37, "U 6d": 11, "Ge 4p": 10, "Ge 4s": 1, "the rest": 3}, "states_at_the_fermi_level_per_eV_per_atom_of_its_element": {"U 6d": 0.38, "U 5f": 1.33, "Co 3d": 0.68, "Ge 4s": 0.015, "Ge 4p": 0.18}}, "structure": {"cell": {"a": 5.707, "b": 5.959, "c": 9.235, "beta": 91.13}, "sites": [["U", "4i", 0.2447, 0, 0.758], ["Co", "4g", 0, 0.2566, 0], ["Co", "4i", 0.2186, 0, 0.3787], ["Ge", "4h", 0, 0.269, 0.5], ["Ge", "4i", 0.2476, 0, 0.1305]], "relaxed_in": "r²SCAN", "starting_structure": "a calculated one from the Materials Project"}, "ground_state": {"method": "r²SCAN", "program": "our DFT code", "energy_above_hull_meV_per_atom": 64, "magnetic_order": "antiferromagnetic"}, "notes_on_the_results": {"notes": ["Within 1.5 eV of the Fermi level the density of states, per eV and atom and averaged over about 0.1 eV, is highest (2.00) at the upper end of that range. Within 1.5 eV of the Fermi level it is lowest (0.66) at +0.20 eV.", "The remaining notes are on the crystal's structure and ground state.", "The crystal's relaxation began in space group P4/nmm with 10 atoms in the primitive cell, and didn't keep that symmetry.", "The crystal lies 64 meV per atom above another structure of this formula, a measured one (COD 1540087) in space group I4/mmm.", "The ground state's moments on uranium are the spins alone, without the orbital moments that spin–orbit coupling brings. The real moments on uranium, and their order, may be quite different, and in many such metals they vanish.", "Against the structure on which the magnetic orders were first compared, the lowest one's relaxation strains the crystal by up to 2.6% and shifts atoms by up to 0.19 Å."]}, "run_times": {"this_property": ["Our DFT code, r²SCAN single point with density of states (20 atoms, 144 k-points, 924-point k-mesh for the density of states, spin-polarised): 3.7 min on 16 vCPUs (AMD EPYC)."]}}